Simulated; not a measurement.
{"formula": "Ca3ZnAl3", "space_group": "C2/m", "property": "plasma frequency and Fermi velocity", "method": {"name": "r²SCAN", "program": "The DFT code and BoltzTraP2 26.3.1", "known_error": "In our tests on 28 metals, its plasma frequencies missed the measured ones by 13% in the median and were mostly too high, most of all in the magnets Fe and FeSn, at 1.7 and 2.6 times the measured."}, "notes": ["BoltzTraP2 interpolated the bands from 3727 irreducible k-points. The sums over the Fermi surface are at 300 K, without spin–orbit coupling. The plasma frequency is Drude's, unscreened. All electrons are taken to have one mean free path λ, which isn't calculated. Correlations that make electrons heavier are left out."], "values": {"plasma_frequency_eV": 3.17, "rms_fermi_velocity_1e5_m_per_s": 4.29, "resistivity_times_mean_free_path_1e-16_ohm_m2": 22.3, "lowest_plasma_frequency_eV": 2.38, "highest_plasma_frequency_eV": 4.0, "resistivity_times_mean_free_path_along_best_axis_1e-16_ohm_m2": 14.4, "resistivity_times_mean_free_path_along_worst_axis_1e-16_ohm_m2": 35.3}, "structure": {"cell": {"a": 11.124, "b": 4.536, "c": 15.047, "beta": 110.51}, "sites": [["Ca", "4i", 0.0369, 0, 0.3856], ["Ca", "4i", 0.106, 0, 0.9213], ["Ca", "4i", 0.2508, 0, 0.2307], ["Zn", "4i", 0.2522, 0, 0.6028], ["Al", "4i", 0.3644, 0, 0.4594], ["Al", "4i", 0.3995, 0, 0.9218], ["Al", "4i", 0.4516, 0, 0.7629]], "relaxed_in": "r²SCAN", "starting_structure": "a calculated one from the Alexandria database"}, "ground_state": {"method": "r²SCAN", "program": "dft", "energy_above_hull_meV_per_atom": 47, "magnetic_order": "none"}, "notes_on_the_results": {"notes": ["The plasma frequency is 4.00 eV along b, 2.90 at 2° from [101] and 2.38 at 20° from [10−1], with a root mean square of 3.17. On their own k-mesh, these sums have 0.53 states per eV and atom at the Fermi level.", "The resistivity times λ is 14.4 × 10⁻¹⁶ Ω m² along b, 27.3 at 5° from [101] and 35.3 at 13° from [10−1], with a harmonic mean of 22.3."]}, "run_times": {"this_property": ["r²SCAN single point with band energies, 10 runs (14 atoms, 144 k-points): from 10 s (bands at 64 k-points) to 67 s (bands at 1,863 k-points) on 16 vCPUs (AMD EPYC), summing to 5.6 min.", "BoltzTraP2, band interpolation and Boltzmann transport, 4 runs (14 atoms, 8 bands): from 3 s (64 irreducible k-points) to 9 s (1,256 irreducible k-points) on 4 vCPUs (AMD EPYC), summing to 18 s.", "BoltzTraP2, band interpolation and Boltzmann transport (14 atoms, 8 bands, 3,727 irreducible k-points): 37 s on 32 vCPUs (AMD EPYC).", "Together these used 1.8 vCPU-hours."]}}